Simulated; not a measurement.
{"formula": "NbRh2Pt6", "space_group": "P4_2/mnm", "property": "orbital make-up of the electronic states", "method": {"name": "r²SCAN, with Löwdin's projections of the states", "program": "our DFT code", "known_error": "In our tests on 61 crystals, our DFT code and VASP agreed within 0.05 eV on a centre and 1 point on a share nine times in ten, but another choice of orbitals often changes a share by 10 to 60% of itself, and typically moves a centre by 0.1 eV, or by 0.3 for an early metal's d and 0.7 for a metal's p."}, "notes": ["Our DFT code projects the states on free atoms' orbitals, made orthogonal by Löwdin's method, and our own script averages over energy, so counts and shares are approximate.", "A shell's centre is the mean energy of the middle 80% of its filled states, over all its element's atoms, and its marks are the means around their 10% and 90% points. Its count includes its share of the bonds, so a formally empty shell has one too.", "Energies are from the Fermi level, and states are counted down to −12 eV, or −17 for Nb 4d. A shell may have gaps between its marks, so its centre is a mean and needn't be a level. Weight in a distant band can pull a mark far out, and the centre too.", "Densities of states are of both spins, and are converged to about 5%, except beside narrow peaks and in dips. Those at the Fermi level are averaged over about 0.1 eV, so beside a steep edge they take in its tail.", "The rest of the states lies in shells that aren't named, such as most elements' outer s, or in no orbital, as between the atoms. Most metals' empty p shells aren't projected on, so their neighbours' counts and shares take in part of that weight.", "These states are calculated without spin–orbit coupling, which would split Pt 5d."], "values": {"filled_shells": {"Nb 4d": {"electrons_per_atom": 4.0, "centre_eV": -3.75, "lower_mark_eV": -6.4, "upper_mark_eV": -1.2}, "Rh 4d": {"electrons_per_atom": 8.2, "centre_eV": -2.75, "lower_mark_eV": -5.7, "upper_mark_eV": -0.6}, "Pt 5d": {"electrons_per_atom": 8.9, "centre_eV": -3.71, "lower_mark_eV": -6.1, "upper_mark_eV": -1.1}}, "states_at_the_fermi_level_per_eV_per_atom": 0.96, "mean_states_per_eV_per_atom_in_ranges_from_the_fermi_level": {"−1.5 to 0 eV": 1.05, "−0.3 to 0 eV": 0.84, "0 to 0.3 eV": 0.94, "0 to 1.5 eV": 0.62}, "shares_at_the_fermi_level_percent": {"Pt 5d": 59, "Rh 4d": 32, "Nb 4d": 3, "the rest": 7}, "states_at_the_fermi_level_per_eV_per_atom_of_its_element": {"Nb 4d": 0.24, "Rh 4d": 1.37, "Pt 5d": 0.84}}, "structure": {"cell": {"a": 8.336, "c": 3.904}, "sites": [["Nb", "2a", 0, 0, 0], ["Rh", "4f", 0.339, 0.339, 0], ["Pt", "4g", 0.3372, 0.6628, 0], ["Pt", "8i", -0.0002, 0.6711, 0]], "relaxed_in": "r²SCAN", "starting_structure": "a calculated one from the Alexandria database"}, "ground_state": {"method": "r²SCAN", "program": "our DFT code", "energy_above_hull_meV_per_atom": 0, "magnetic_order": "none"}, "notes_on_the_results": {"notes": ["Within 1.5 eV of the Fermi level the density of states, per eV and atom and averaged over about 0.1 eV, is highest (1.36) at −1.00 eV. Within 1.5 eV of the Fermi level it is lowest (0.31) at +1.05 eV."]}, "run_times": {"this_property": ["Our DFT code, r²SCAN single point with density of states (18 atoms, 225 k-points, 1,088-point k-mesh for the density of states): 35 s on 16 vCPUs (AMD EPYC)."]}}